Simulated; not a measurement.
{"formula": "TiNb2Ge6", "space_group": "C222", "property": "plasma frequency and Fermi velocity", "method": {"name": "r²SCAN", "program": "The DFT code and BoltzTraP2 26.3.1", "known_error": "In our tests on 28 metals, its plasma frequencies missed the measured ones by 13% in the median and were mostly too high, most of all in the magnets Fe and FeSn, at 1.7 and 2.6 times the measured."}, "notes": ["BoltzTraP2 interpolated the bands from 248 irreducible k-points. The sums over the Fermi surface are at 300 K, without spin–orbit coupling. The plasma frequency is Drude's, unscreened. All electrons are taken to have one mean free path λ, which isn't calculated. Correlations that make electrons heavier are left out."], "values": {"plasma_frequency_eV": 3.62, "rms_fermi_velocity_1e5_m_per_s": 5.98, "resistivity_times_mean_free_path_1e-16_ohm_m2": 24.0, "lowest_plasma_frequency_eV": 3.41, "highest_plasma_frequency_eV": 3.97, "resistivity_times_mean_free_path_along_best_axis_1e-16_ohm_m2": 22.4, "resistivity_times_mean_free_path_along_worst_axis_1e-16_ohm_m2": 25.3}, "structure": {"cell": {"a": 4.949, "b": 8.597, "c": 6.777}, "sites": [["Ti", "2a", 0, 0, 0], ["Nb", "4k", 0.25, 0.25, 0.6669], ["Ge", "4g", 0, 0.3397, 0], ["Ge", "8l", 0.2509, 0.0818, 0.3319]], "relaxed_in": "r²SCAN", "starting_structure": "a calculated one from the Alexandria database"}, "ground_state": {"method": "r²SCAN", "program": "dft", "energy_above_hull_meV_per_atom": 10, "magnetic_order": "none"}, "notes_on_the_results": {"notes": ["The plasma frequency is 3.97 eV along c, 3.44 along a and 3.41 along b, with a root mean square of 3.62. On their own k-mesh, these sums have 0.22 states per eV and atom at the Fermi level.", "The resistivity times λ is 22.4 × 10⁻¹⁶ Ω m² along c, 24.6 along b and 25.3 along a, with a harmonic mean of 24.0."]}, "run_times": {"this_property": ["r²SCAN single point with band energies (9 atoms, 320 k-points, bands at 90 k-points): 31 s on 4 vCPUs (AMD EPYC).", "r²SCAN single point with band energies, 2 runs (9 atoms, 320 k-points): 15 s (bands at 248 k-points) and 24 s (bands at 320 k-points) on 16 vCPUs (AMD EPYC).", "BoltzTraP2, band interpolation and Boltzmann transport, 2 runs (9 atoms): 6 s (5 bands, 90 irreducible k-points) and 6 s (4 bands, 248 irreducible k-points) on 4 vCPUs (AMD EPYC).", "Together these used 13 vCPU-minutes."]}}